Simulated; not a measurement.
{"material": "amorphous SiO₂/largely crystalline HfO₂ with an oxide layer of 75% Nd and 25% Sm", "family": "dipole layers between amorphous silica and largely crystalline hafnia", "design": {"dopant": "Sm", "codopant": "Nd", "share": 75}, "added_cations_1e14_per_cm2": {"Nd": 5.44, "Sm": 1.81}, "method": "Learned potentials made this structure. NEP89 quenched the two films, and PET-MAD relaxed them, and then, with every mass set to 25 u, melted the middle of the stack at 5000 K, held it at 3200 K for 4.5 ps, cooled it to 1400 K in 9 ps and then to 100 K, and relaxed it. r²SCAN in our DFT code at 500 eV (PAW, Γ point, dipole correction) then relaxed it for up to 12 steps, towards 0.12 eV/Å. Atoms tagged 0 stayed where the potentials put them, and those tagged 2 moved as one body. The undoped stacks' and crystalline oxides' values were calculated beforehand in our DFT code, with the same PAW files. A threshold shift is the vacuum step of a blank, which is the same stack with a layer of HfO₂, less this stack's. The learned potential is poor for open 4f shells, so it melted La in place of Nd, and only the DFT relaxation tells the two apart. There Nd is trivalent, with its 4f electrons held in the core, so their levels are left out of the gap. The learned potential is poor for open 4f shells, so it melted Y in place of Sm, and only the DFT relaxation tells the two apart. There Sm is trivalent, with its 4f electrons held in the core, so their levels are left out of the gap.", "check_against_measurements": "This method missed its check: for six elements, differences between mean shifts were 0.32 V off, where 0.25 was allowed and predicting no change gives 0.44. That supports a large change's direction, and not its size. The other quantities are unchecked. No measured shift was compared for Nd. No measured shift was compared for Sm.", "limits": "There is no silicon channel, gate metal or fixed charge, and the layer was put at the interface by hand. The potentials have no explicit long-range electrostatics. PET-MAD's energies favour large dipoles more than r²SCAN's do, so it probably exaggerates differences between layers. The slab's free faces can set its gap. The melt's height is fixed by an assumed volume for each oxide, which the added thickness mostly repeats.", "note": "This is one small glass. Its step scatters from glass to glass by 0.6 to 1.2 V, depending on the layer, so only the mean of many is a prediction. A state's shares are as our DFT code divides it among the atoms, and another division would give other shares.", "caution": "Some of these results are doubtful; see the notes after them.", "zero_of_the_shifts": "The blank only adds HfO₂ to HfO₂, which should shift nothing, yet its vacuum step lies 0.26 ± 0.05 V from that of the stack with no layer, for an unknown cause. So the zero of these shifts is unsure by about that much, and those from the blank were mostly more negative than the measured ones.", "threshold_shift_of_all_cells_V": {"mean": -0.48, "standard_error": 0.07, "cells": 128, "mean_from_the_stack_with_no_layer": -0.215}, "r2SCAN": {"vacuum_step_hafnia_less_silica_eV": -0.364, "slab_gap_eV": 4.085, "highest_filled_state_shares": {"O": 0.95, "Si": 0.0, "Hf": 0.03, "Nd": 0.01, "Sm": 0.0}, "lowest_empty_state_shares": {"O": 0.47, "Si": 0.01, "Hf": 0.39, "Nd": 0.12, "Sm": 0.0}, "threshold_shift_V": -0.183, "largest_force_left_eV_per_angstrom": 0.105, "dopants": {"Nd": {"effective_coordination_number": 5.01, "oxygen_bond_angstrom": 2.384, "share_of_its_oxygens_on_Si": 0.41, "share_of_its_oxygens_on_Hf": 0.66}, "Sm": {"effective_coordination_number": 6.86, "oxygen_bond_angstrom": 2.419, "share_of_its_oxygens_on_Si": 0.31, "share_of_its_oxygens_on_Hf": 0.77}}, "Si_O_Si_bridges": 40, "oxygens_on_one_Si": 16, "O_O_bonds": 0}, "structure_from_the_learned_potentials": {"cell_angstrom": [10.5, 10.5, 30.0], "elements": "O O Si Si O O O O O Si O O O Si Si Si O O Si O Si O O Si O Si O Si O O O O O O O Si Si O Si O Si Si Si O O O Si Si O Si O O O O Si O O Si O O O O O O Si O O O O O Si O Hf O O O O Hf Hf Hf O O O O O Hf O Hf O Hf O O O O Hf Hf O O Hf O O O Hf Hf Hf O O O O Hf O O Hf O O Hf Hf O O O O O O O O Hf O Hf O O O O Hf O O O Hf Hf O Hf O O Hf O O O Nd Sm O O Nd O O O Nd O O O Nd Sm O Nd Nd O", "tags": "01011100010100111110101100111011011000000010000101000001101110110101001122121222111121212111222212121112122211222112112212211112111212212221121211111111111111111111", "positions_angstrom": [[4.548, 9.423, 6.501], [9.877, 3.427, 9.572], [1.286, 8.733, 9.11], [0.29, 2.15, 10.047], [3.431, 3.341, 16.522], [5.062, 2.567, 14.511], [8.358, 1.677, 8.672], [8.595, 7.397, 7.965], [8.01, 4.345, 7.777], [4.418, 5.595, 10.341], [7.079, 8.586, 6.012], [9.954, 0.941, 10.801], [4.397, 6.359, 8.888], [4.321, 5.8, 7.392], [5.356, 8.334, 15.147], [4.156, 2.043, 15.816], [10.188, 9.317, 12.532], [7.777, 6.182, 12.712], [8.63, 5.258, 11.588], [0.946, 1.65, 8.654], [9.356, 7.434, 9.404], [2.76, 8.645, 8.423], [5.978, 1.538, 9.938], [6.126, 3.851, 14.766], [8.089, 6.135, 5.785], [7.242, 4.876, 6.432], [6.935, 1.777, 18.676], [4.58, 2.484, 9.871], [5.179, 1.528, 16.97], [6.336, 0.711, 5.53], [6.155, 9.682, 15.579], [2.936, 5.655, 10.964], [6.229, 2.314, 7.569], [5.834, 7.705, 13.683], [3.925, 2.092, 11.287], [0.662, 1.818, 7.043], [0.393, 9.435, 6.436], [3.767, 2.085, 8.503], [6.037, 2.273, 5.971], [2.039, 2.406, 6.467], [8.977, 3.139, 8.24], [6.831, 1.205, 8.569], [10.191, 9.833, 11.005], [0.237, 0.528, 6.137], [6.647, 10.227, 7.948], [4.456, 2.57, 5.83], [3.451, 2.866, 7.086], [9.216, 9.914, 13.766], [1.895, 8.942, 5.994], [2.53, 2.262, 12.174], [9.952, 2.892, 6.958], [6.951, 3.549, 5.46], [3.434, 4.455, 7.368], [9.718, 8.455, 5.842], [8.378, 7.651, 6.377], [4.916, 4.063, 9.971], [2.259, 0.87, 12.836], [3.227, 8.516, 6.849], [7.976, 0.123, 13.042], [2.528, 3.593, 13.107], [3.126, 0.809, 15.667], [3.613, 6.975, 6.521], [6.286, 4.12, 16.321], [5.459, 6.248, 11.418], [6.135, 9.835, 6.451], [7.882, 3.867, 11.396], [0.512, 7.299, 9.287], [9.145, 8.89, 10.167], [0.296, 9.447, 8.049], [5.799, 5.492, 6.826], [6.135, 6.322, 12.911], [1.231, 9.538, 10.497], [1.417, 0.126, 23.011], [5.252, 8.88, 22.531], [9.572, 6.264, 19.655], [0.049, 0.13, 24.483], [2.212, 2.08, 18.833], [9.254, 1.875, 24.111], [1.416, 7.126, 23.009], [9.254, 8.874, 24.113], [1.228, 9.441, 16.452], [6.587, 0.015, 20.972], [9.126, 3.215, 20.637], [10.451, 3.548, 18.522], [5.297, 7.129, 24.49], [4.9, 5.781, 20.45], [8.109, 0.125, 24.539], [0.86, 5.379, 19.92], [2.529, 1.876, 22.727], [8.164, 4.975, 20.376], [0.785, 1.745, 16.597], [5.587, 7.212, 16.305], [0.05, 7.129, 24.484], [8.109, 3.626, 24.538], [4.002, 8.874, 24.114], [6.666, 7.126, 23.016], [7.582, 4.602, 18.559], [0.002, 5.382, 22.526], [1.394, 3.582, 17.067], [7.777, 1.876, 22.727], [0.166, 4.443, 15.813], [1.459, 0.476, 20.908], [6.833, 0.171, 17.226], [1.417, 3.626, 23.01], [4.924, 9.421, 20.122], [8.108, 7.125, 24.54], [5.298, 0.128, 24.488], [7.778, 5.377, 22.726], [3.212, 9.384, 18.545], [3.184, 2.171, 20.614], [7.78, 8.875, 22.727], [5.298, 3.628, 24.49], [4.001, 5.375, 24.116], [0.366, 0.228, 18.516], [6.621, 3.644, 20.923], [4.002, 1.875, 24.116], [1.654, 5.232, 12.41], [6.763, 6.593, 20.704], [0.002, 8.88, 22.527], [5.251, 5.381, 22.532], [1.343, 7.076, 20.819], [0.049, 3.627, 24.482], [2.856, 3.627, 24.538], [10.243, 0.41, 14.525], [8.52, 9.436, 17.575], [7.567, 1.723, 20.492], [4.096, 3.857, 20.134], [6.666, 0.125, 23.016], [4.314, 0.782, 20.014], [9.206, 0.602, 20.364], [1.412, 3.542, 20.889], [2.857, 0.126, 24.538], [9.913, 0.09, 16.553], [0.002, 1.881, 22.525], [2.53, 8.876, 22.723], [5.123, 5.735, 18.484], [9.253, 5.376, 24.112], [6.665, 3.626, 23.016], [5.25, 1.881, 22.532], [0.191, 1.948, 19.979], [10.12, 5.165, 12.275], [2.856, 7.126, 24.537], [2.245, 0.336, 17.576], [2.529, 5.376, 22.725], [8.462, 5.931, 16.241], [6.003, 9.201, 18.521], [10.447, 9.043, 20.111], [5.469, 3.473, 18.222], [5.601, 5.049, 13.782], [3.743, 8.483, 15.208], [7.313, 7.061, 17.774], [7.586, 3.355, 14.269], [4.094, 7.525, 20.232], [8.34, 1.377, 16.48], [3.504, 7.286, 17.547], [1.548, 6.647, 13.674], [1.397, 2.741, 11.047], [8.763, 6.219, 10.271], [9.766, 6.463, 14.565], [8.651, 3.74, 16.69], [9.082, 8.717, 14.842], [7.071, 2.038, 12.453], [1.982, 9.619, 14.199], [1.911, 5.469, 18.258]]}, "structure_after_r2SCAN": {"cell_angstrom": [10.5, 10.5, 30.0], "elements": "O O Si Si O O O O O Si O O O Si Si Si O O Si O Si O O Si O Si O Si O O O O O O O Si Si O Si O Si Si Si O O O Si Si O Si O O O O Si O O Si O O O O O O Si O O O O O Si O Hf O O O O Hf Hf Hf O O O O O Hf O Hf O Hf O O O O Hf Hf O O Hf O O O Hf Hf Hf O O O O Hf O O Hf O O Hf Hf O O O O O O O O Hf O Hf O O O O Hf O O O Hf Hf O Hf O O Hf O O O Nd Sm O O Nd O O O Nd O O O Nd Sm O Nd Nd O", "tags": "01011100010100111110101100111011011000000010000101000001101110110101001122121222111121212111222212121112122211222112112212211112111212212221121211111111111111111111", "positions_angstrom": [[4.548, 9.423, 6.501], [9.881, 3.436, 9.56], [1.286, 8.733, 9.11], [0.295, 2.164, 10.043], [3.222, 3.316, 16.413], [4.878, 2.575, 14.378], [8.358, 1.677, 8.672], [8.595, 7.397, 7.965], [8.01, 4.345, 7.777], [4.377, 5.594, 10.335], [7.079, 8.586, 6.012], [9.973, 0.95, 10.781], [4.397, 6.359, 8.888], [4.321, 5.8, 7.392], [5.203, 8.358, 15.034], [3.972, 2.046, 15.679], [10.214, 9.31, 12.5], [7.704, 6.134, 12.682], [8.562, 5.21, 11.548], [0.946, 1.65, 8.654], [9.352, 7.428, 9.412], [2.76, 8.645, 8.423], [5.97, 1.552, 9.935], [5.923, 3.868, 14.667], [8.089, 6.135, 5.785], [7.242, 4.876, 6.432], [6.816, 1.866, 18.482], [4.567, 2.495, 9.877], [4.992, 1.501, 16.818], [6.336, 0.711, 5.53], [6.01, 9.706, 15.444], [2.909, 5.627, 10.994], [6.229, 2.314, 7.569], [5.755, 7.724, 13.598], [3.934, 2.128, 11.311], [0.662, 1.818, 7.043], [0.393, 9.435, 6.436], [3.767, 2.085, 8.503], [6.037, 2.273, 5.971], [2.039, 2.406, 6.467], [8.977, 3.139, 8.24], [6.831, 1.205, 8.569], [10.201, 9.847, 10.983], [0.237, 0.528, 6.137], [6.647, 10.227, 7.948], [4.456, 2.57, 5.83], [3.451, 2.866, 7.086], [9.124, 9.888, 13.652], [1.895, 8.942, 5.994], [2.505, 2.259, 12.171], [9.952, 2.892, 6.958], [6.951, 3.549, 5.46], [3.434, 4.455, 7.368], [9.718, 8.455, 5.842], [8.378, 7.651, 6.377], [4.89, 4.071, 9.944], [2.217, 0.834, 12.74], [3.227, 8.516, 6.849], [7.951, 0.111, 12.834], [2.445, 3.565, 13.136], [2.914, 0.839, 15.532], [3.613, 6.975, 6.521], [6.026, 4.152, 16.216], [5.444, 6.285, 11.344], [6.135, 9.835, 6.451], [7.807, 3.83, 11.32], [0.512, 7.299, 9.287], [9.152, 8.894, 10.154], [0.296, 9.447, 8.049], [5.799, 5.492, 6.826], [6.061, 6.333, 12.851], [1.24, 9.55, 10.479], [0.987, 0.236, 22.861], [4.822, 8.99, 22.382], [9.218, 6.361, 19.472], [-0.382, 0.239, 24.334], [1.915, 2.198, 18.721], [8.824, 1.985, 23.961], [0.986, 7.236, 22.86], [8.824, 8.984, 23.964], [1.079, 9.492, 16.383], [6.219, 0.153, 20.82], [8.811, 3.317, 20.446], [10.21, 3.676, 18.359], [4.867, 7.238, 24.34], [4.527, 5.936, 20.294], [7.678, 0.235, 24.389], [0.541, 5.479, 19.694], [2.099, 1.986, 22.577], [7.841, 5.093, 20.305], [0.568, 1.81, 16.486], [5.38, 7.262, 16.214], [-0.381, 7.238, 24.334], [7.678, 3.736, 24.388], [3.571, 8.984, 23.965], [6.235, 7.236, 22.866], [7.254, 4.749, 18.484], [-0.429, 5.491, 22.376], [1.185, 3.652, 16.915], [7.347, 1.986, 22.578], [-0.02, 4.485, 15.634], [1.132, 0.577, 20.77], [6.64, 0.18, 17.108], [0.986, 3.736, 22.86], [4.599, 9.574, 19.9], [7.678, 7.235, 24.39], [4.867, 0.237, 24.338], [7.347, 5.487, 22.577], [3.069, 9.512, 18.363], [2.875, 2.283, 20.523], [7.349, 8.985, 22.578], [4.867, 3.737, 24.34], [3.571, 5.485, 23.966], [0.14, 0.289, 18.397], [6.28, 3.712, 20.755], [3.572, 1.984, 23.967], [1.576, 5.205, 12.42], [6.402, 6.697, 20.577], [-0.428, 8.99, 22.377], [4.821, 5.49, 22.382], [0.949, 7.175, 20.65], [-0.382, 3.737, 24.332], [2.426, 3.736, 24.388], [10.114, 0.376, 14.462], [8.351, 9.394, 17.538], [7.282, 1.814, 20.353], [3.698, 4.016, 20.069], [6.236, 0.235, 22.866], [4.064, 1.011, 19.742], [8.906, 0.681, 20.217], [1.053, 3.651, 20.74], [2.426, 0.235, 24.388], [9.726, 0.063, 16.48], [-0.429, 1.99, 22.375], [2.1, 8.986, 22.574], [4.802, 5.839, 18.352], [8.823, 5.485, 23.962], [6.235, 3.736, 22.866], [4.82, 1.991, 22.382], [-0.112, 2.044, 19.827], [10.035, 5.114, 12.268], [2.426, 7.235, 24.387], [2.04, 0.464, 17.471], [2.099, 5.486, 22.576], [8.257, 5.983, 16.148], [5.803, 9.242, 18.414], [10.082, 9.147, 19.956], [5.153, 3.497, 18.178], [5.442, 5.076, 13.678], [3.592, 8.52, 15.04], [7.08, 7.064, 17.696], [7.388, 3.358, 14.198], [3.748, 7.68, 20.032], [8.14, 1.292, 16.306], [3.318, 7.401, 17.406], [1.401, 6.608, 13.679], [1.413, 2.771, 11.015], [8.744, 6.207, 10.259], [9.587, 6.422, 14.461], [8.41, 3.756, 16.636], [8.934, 8.661, 14.674], [6.964, 2.032, 12.43], [1.804, 9.661, 14.163], [1.658, 5.615, 18.07]]}, "notes_on_the_results": {"known_limit": "Where our DFT code holds a lanthanide's 4f shell in the core, it uses pslibrary's PAW files with an added f projector. That projector was set by agreement with VASP, so a repeat in VASP isn't wholly independent. "}, "run_times": ["melt and quench of 2 cells with the learned potential PET-MAD, 64 runs (164 atoms): 2,916 to 4,838 s each on 4 vCPUs (AMD EPYC, Intel Xeon).", "r²SCAN relaxation in our DFT code, 128 runs (164 atoms): 154 to 1,115 s each on 16 vCPUs (AMD EPYC, Intel Xeon).", "HSE06 single point in our DFT code, 4 runs (164 atoms): 474 to 1,267 s each on 16 vCPUs (AMD EPYC, Intel Xeon)."]}